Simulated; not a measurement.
{"formula": "InB5O8(OH)2", "space_group": "C2", "property": "band gap under pressure", "method": {"name": "r²SCAN, from cells of slightly less and more volume with the shape and atoms relaxed, at 0 K", "program": "dft", "known_error": "In our tests of r²SCAN on nine mostly stiff crystals without moments, the gap's dE/d ln V was on average 1.0 eV from the measured one and its dE/dP 7 meV per GPa, though a soft crystal's error per GPa can be many times that."}, "notes": ["The remaining notes are on the crystal's structure and ground state.", "The gap in r²SCAN is typically 20 to 30% too narrow, by our tests."], "values": {"gap_slope_with_pressure_meV_per_GPa": 68.9, "gap_slope_with_log_volume_eV": -13.5, "least_direct_gap_slope_with_log_volume_eV": -13.2, "hydrostatic_bulk_modulus_GPa": 196}, "structure": {"cell": {"a": 4.377, "b": 7.856, "c": 8.594, "beta": 104}, "sites": [["In", "2a", 0, 0.0009, 0], ["H", "4c", 0.2197, 0.4819, 0.4248], ["B", "2b", 0, 0.7451, 0.5], ["B", "4c", 0.0966, 0.6725, 0.2246], ["B", "4c", 0.1129, 0.343, 0.22], ["O", "4c", 0.1403, 0.646, 0.3953], ["O", "4c", 0.1831, 0.5116, 0.1558], ["O", "4c", 0.2289, 0.3207, 0.819], ["O", "4c", 0.2395, 0.7075, 0.8501], ["O", "4c", 0.2466, 0.8525, 0.6037]], "relaxed_in": "r²SCAN", "starting_structure": "a calculated one from the Materials Cloud three-dimensional crystals database, as copied in the data set Massive Atomic Diversity"}, "ground_state": {"method": "r²SCAN", "program": "dft", "energy_above_hull_meV_per_atom": 0, "band_gap_eV": 5.39, "magnetic_order": "none"}, "notes_on_the_results": {"notes": ["With 2% less and more volume (steps of 0.02 in ln V), and the shape and atoms relaxed, the pressure changes by +4.11 and −3.72 GPa, which is a bulk modulus of 196 GPa. Each 1% of volume changes a by 0.36%, b by 0.29% and c by 0.33%, and the angles too.", "The r²SCAN gap changes by +268 meV when squeezed and by −271 meV when stretched, so dE/d ln V is −13.48 eV and dE/dP is 68.9 meV per GPa.", "The least direct gap changes by +262 meV when squeezed and by −265 meV when stretched, so its dE/d ln V is −13.16 eV and its dE/dP is 67.2 meV per GPa."]}, "run_times": {"this_property": ["r²SCAN relaxation in a fixed cell, 7 runs (18 atoms, 300 k-points): from 21 s (4 steps) to 35 s (6 steps) on 16 vCPUs (AMD EPYC), summing to 3.1 min.", "r²SCAN single point with band energies, 3 runs (18 atoms, 75 k-points, bands at 69 k-points): 9 to 10 s each on 16 vCPUs (AMD EPYC), summing to 28 s.", "Together these used 57 vCPU-minutes."]}}